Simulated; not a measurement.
{"formula": "Na3PtSc3O8", "space_group": "R-3m", "property": "band gap", "method": {"name": "HSE06, without phonons or spin–orbit coupling, but for the values that name the coupling", "program": "dft", "known_error": "We have no test on such crystals, and in our tests on nine compounds of Pd, Pt or Ir without moments, none an oxide, fluoride or chloride, HSE06 missed the measured gap by 0.3 eV on average, either way."}, "notes": ["If this gap lies between the filled and the empty d levels of Pt, excitations within that shell can absorb light far below it.", "The change that spin–orbit coupling makes to the gap is from HSE06 made self-consistent with it.", "Coordinates of k are in the reciprocal axes of the conventional cell."], "structure": {"cell": {"a": 6.255, "c": 16.279}, "sites": [["Na", "9d", 0.5, 0, 0.5], ["Pt", "3a", 0, 0, 0], ["Sc", "9e", 0.5, 0, 0], ["O", "6c", 0, 0, 0.2666], ["O", "18h", 0.1613, 0.8387, 0.0666]], "relaxed_in": "r²SCAN", "starting_structure": "a calculated one from the Alexandria database"}, "values": {"band_gap_eV": 3.81, "gap_type": "direct", "valence_top_at": "zone-boundary point k = (0, 0.5, 1)", "conduction_bottom_at": "zone-boundary point k = (0, 0.5, 1)", "least_direct_gap_eV": 3.81, "band_gap_with_spin_orbit_eV": 3.73, "least_direct_gap_with_spin_orbit_eV": 3.73}, "ground_state": {"method": "r²SCAN", "program": "dft", "energy_above_hull_meV_per_atom": 16, "band_gap_eV": 2.47, "band_gap_with_spin_orbit_eV": 2.37, "magnetic_order": "none"}, "run_times": {"this_property": ["HSE06 single point (15 atoms, 4×4×4 k-mesh): 19 s on 16 vCPUs (Intel Xeon).", "HSE06 single point with band energies (15 atoms, 25 k-points, bands at 1 k-point): 11 s on 16 vCPUs (Intel Xeon).", "HSE06+SOC single point with band energies (15 atoms, 25 k-points, bands at 1 k-point): 67 s on 16 vCPUs (Intel Xeon).", "Together these used 26 vCPU-minutes."]}}